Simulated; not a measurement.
{"formula": "CrRu2Zn2", "space_group": "I4/mmm", "property": "magnetic moments under pressure", "method": {"name": "r²SCAN, from cells of slightly less and more volume with the shape and atoms relaxed, at 0 K", "program": "dft", "known_error": "In our tests of r²SCAN on three strongly magnetic metals, the net moment's fall with pressure was within 12% of the measured one in two of them, but three times too small in YFe₂, and in 29 crystals whose d ln m/d ln V was 1 or more, another meta-GGA found no magnetic order in half, and typically differed by a factor of two in the rest."}, "notes": ["The remaining notes are on the crystal's structure and ground state.", "r²SCAN puts the magnetic metals Cr, Fe and Co too low in energy beside many of their compounds, so one that has been made can seem unstable, most of all where that element is among its competing phases.", "r²SCAN can give a metal moments that are too large, or that the real one lacks, and can choose the wrong order."], "caution": "The crystal's structure or ground state is in some doubt; see the notes after the results.", "values": {"log_moment_slope_with_log_volume": 5.16, "hydrostatic_bulk_modulus_GPa": 165}, "structure": {"cell": {"a": 2.902, "c": 15.761}, "sites": [["Cr", "2a", 0, 0, 0], ["Ru", "4e", 0, 0, 0.4048], ["Zn", "4e", 0, 0, 0.1995]], "relaxed_in": "r²SCAN", "starting_structure": "a calculated one from the Alexandria database"}, "ground_state": {"method": "r²SCAN", "program": "dft", "energy_above_hull_meV_per_atom": 100, "magnetic_order": "ferromagnetic", "kind_of_order_is_decided_in_this_method": false}, "notes_on_the_results": {"notes": ["With 2% less and more volume (steps of 0.02 in ln V), and the shape and atoms relaxed, in the same magnetic order, the pressure changes by +3.50 and −3.09 GPa, which is a bulk modulus of 165 GPa. Each 1% of volume changes a by 0.30% and c by 0.40%.", "The integral of the spin density's size, which is 0.55 μB per atom, changes by −10.66% when squeezed and by +9.99% when stretched, so d ln m/d ln V is 5.16. The net moment changes by −0.077 and +0.057 μB per formula unit.", "The remaining notes are on the crystal's structure and ground state.", "The magnetic order is undecided, since the lowest states are too close to rank with confidence."]}, "run_times": {"this_property": ["r²SCAN relaxation in a fixed cell, 7 runs (5 atoms, 1,600 k-points, spin-polarised): from 9 s (1 step) to 23 s (2 steps) on 16 vCPUs (Intel Xeon), summing to 2.1 min."]}}